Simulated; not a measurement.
{"formula": "Zn2NiTeO6", "space_group": "C2/c", "property": "electric field gradients and quadrupole couplings", "method": {"name": "r²SCAN+U (U = 2.4 eV on Ni)", "program": "our DFT code", "known_error": "In our tests on 74 crystals, none a known magnet or with a U, 83 quadrupole couplings lay typically 10% from the measured ones, but small ones can be far off, and in four salts with nearly degenerate d orbitals Fe's Mössbauer splittings were mostly 1.6 to 3 times too large."}, "notes": ["The gradients are for atoms at rest. Vzz is the tensor's principal value of largest size. A coupling is the size of eQVzz/h, for the isotope's tabulated quadrupole moment Q (Stone, IAEA, INDC(NDS)-0833, 2021). A site's number counts its element's sites in the structure's order.", "Spin–orbit coupling is left out, which can move the gradients at and beside Te. In our tests it moved some heavy elements' by next to nothing, and Bi's in Bi₂Se₃ by over half.", "The gradient at Ni is less sure than the known error says. In our repeats of gradients over 0.3 × 10²¹ V/m² that passed our other checks, our DFT code's and VASP's sizes differed by over a quarter at 17 of 48 sites of Ni and 12 of 44 of Ir, against 4% of all others.", "The gradients are those of the magnetic state, whose order, uneven filling of the orbitals or slight distortion can give a site a gradient or an asymmetry that the structure's symmetry forbids. Where it makes a site's atoms differ, the largest is given. An NQR line leaves out the hyperfine field of that order, which would split it.", "The remaining notes are on the crystal's structure and ground state.", "In our tests on oxides of divalent Mn or Ni, the gap in r²SCAN with a U was mostly too narrow, by up to 1.8 eV.", "r²SCAN+U can choose the wrong magnetic order, or give one to a crystal that really has none."], "caution": "Some of these results are doubtful; see the notes after them.", "values": {"sites": {"Zn": {"Vzz_1e21_V_per_m2": 4.99, "asymmetry": 0.65, "Vzz_axis": "at 74° to its shortest bond (to O)", "isotope": "67Zn", "quadrupole_coupling_size_MHz": 14.7, "highest_NQR_line_MHz": 4.12}, "Ni": {"Vzz_1e21_V_per_m2": -0.39, "asymmetry": 0.66, "isotope": "61Ni", "quadrupole_coupling_size_MHz": 1.54, "highest_NQR_line_MHz": 0.825}, "Te": {"Vzz_1e21_V_per_m2": 9.16, "asymmetry": 0.11}, "O1": {"Vzz_1e21_V_per_m2": 10.9, "asymmetry": 0.45, "isotope": "17O", "quadrupole_coupling_size_MHz": 6.75, "highest_NQR_line_MHz": 1.95}, "O2": {"Vzz_1e21_V_per_m2": 13.1, "asymmetry": 0.82, "isotope": "17O", "quadrupole_coupling_size_MHz": 8.13, "highest_NQR_line_MHz": 2.22}, "O3": {"Vzz_1e21_V_per_m2": 9.49, "asymmetry": 0.21, "isotope": "17O", "quadrupole_coupling_size_MHz": 5.88, "highest_NQR_line_MHz": 1.75}}}, "structure": {"cell": {"a": 10.149, "b": 8.578, "c": 5.352, "beta": 111.36}, "sites": [["Zn", "8f", 0.2048, 0.091, 0.3667], ["Ni", "4e", 0, 0.4126, 0.25], ["Te", "4e", 0, 0.7572, 0.25], ["O", "8f", 0.1066, 0.4073, 0.9898], ["O", "8f", 0.1155, 0.087, 0.9783], ["O", "8f", 0.1243, 0.2591, 0.5375]], "relaxed_in": "r²SCAN+U (U = 2.4 eV on Ni)", "starting_structure": "a calculated one from the Alexandria database"}, "ground_state": {"method": "r²SCAN+U", "program": "our DFT code", "energy_above_hull_meV_per_atom": 46, "magnetic_order": "ferromagnetic", "kind_of_order_is_decided_in_this_method": false}, "notes_on_the_results": {"notes": ["Where the asymmetry is near 1, Vzz's sign and axis say little.", "The remaining notes are on the crystal's structure and ground state.", "The magnetic order is undecided, since the lowest states are too close to rank with confidence.", "The gap depends on the order: in r²SCAN+U and on the same k-points, another state, with opposed spins and no net moment, has a gap that is 0.07 eV wider."]}, "run_times": {"this_property": ["Our DFT code, r²SCAN+U single point with electric field gradients (20 atoms, 224 k-points, spin-polarised): 40 s on 16 vCPUs (AMD EPYC)."]}}